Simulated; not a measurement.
{"formula": "Zr2Ni", "space_group": "I4/mcm", "property": "relaxed structure and ground state", "method": {"name": "vdW-DF2", "program": "VASP 6.6.1", "in_general": "The crystal is relaxed with density functional theory in VASP, a plane-wave PAW code, using vdW-DF2, a nonlocal van der Waals functional, with spin. DFT starts from a learned potential's guess (PET-MAD or PET-OMat) where that lies near the starting structure, and from the starting structure too where the guess goes far. A few collinear magnetic orders are tried wherever a moment survives, and the relaxation keeps the starting symmetry unless such an order lowers it. All this is at 0 K, for perfectly ordered crystals, without zero-point energy, spin–orbit coupling or a Hubbard U. VASP gives the energies, forces and stresses, and our own optimiser moves the atoms and the cell, with the stress corrected for the finite cutoff."}, "values": {"volume_Å3_per_atom": 19.61, "density_g_per_cm3": 6.81, "formation_energy_eV_per_atom": -0.351, "band_gap_eV": 0.0, "magnetic_order": "none"}, "structure": {"cell": {"a": 6.612, "c": 5.383}, "sites": [["Zr", "8h", 0.1629, 0.6629, 0], ["Ni", "4a", 0, 0, 0.25]], "relaxed_in": "vdW-DF2", "starting_structure": "a measured one from the Crystallography Open Database", "before_relaxation": {"space_group": "I4/mcm", "cell": {"a": 6.487, "c": 5.266}, "sites": [["Zr", "8h", 0.1641, 0.6641, 0], ["Ni", "4a", 0, 0, 0.25]]}}, "measured": ["Measured at an unlisted temperature: a = 6.487 Å and c = 5.266 Å (Zeitschrift für Physikalische Chemie (Frankfurt Am Main) 163, 219, 1989; COD 1539772). The relaxed volume is 6.2% larger. In the measured cell, the relaxed fractional coordinates put every atom within 0.02 Å of its measured place."], "notes_on_the_results": {"notes": ["Relaxed Zr₂Ni: space group I4/mcm, 6 atoms in the primitive cell, 19.61 Å³ per atom, 6.81 g/cm³", "Neighbours: Zr has 4 Ni at 2.82 Å and 11 Zr at 3.05 to 3.50 Å. Ni has 2 Ni at 2.69 Å and 8 Zr at 2.82 Å.", "Formation energy: −0.351 eV per atom, from hcp Zr (space group P6_3/mmc) and ferromagnetic fcc Ni (space group Fm-3m).", "Magnetism: no moments. No lower state came from starting with parallel or opposed spins.", "Band gap (vdW-DF2): none, so it is a metal. The density of states at the Fermi level, averaged over about 0.1 eV, is 1.16 per eV per atom."]}, "run_times": {"this_calculation": ["VASP, vdW-DF2 single point, 16 runs: from 39 s (6 atoms, 192 k-points, light settings) to 4.5 min (12 atoms, 96 k-points, spin-polarised, light settings) on 16 vCPUs, summing to 31 min.", "The learned potential PET-OMat, finite-difference Hessian to precondition DFT's relaxation (6 atoms): 9 s on 4 vCPUs (AMD EPYC).", "VASP, vdW-DF2 relaxation (6 atoms, 192 k-points, 3 steps): 3.8 min on 16 vCPUs (AMD EPYC).", "VASP, vdW-DF2 single point with band energies (6 atoms, 360 k-points, bands at 106 k-points): 3.0 min on 16 vCPUs (AMD EPYC).", "Together these used 10 vCPU-hours."]}}